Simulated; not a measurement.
{"formula": "Zr6CuGa2", "space_group": "P-62m", "property": "orbital make-up of the electronic states", "method": {"name": "r²SCAN, with Löwdin's projections of the states", "program": "our DFT code", "known_error": "In our tests on 61 crystals, our DFT code and VASP agreed within 0.05 eV on a centre and 1 point on a share nine times in ten, but another choice of orbitals often changes a share by 10 to 60% of itself, and typically moves a centre by 0.1 eV, or by 0.3 for an early metal's d and 0.7 for a metal's p."}, "notes": ["Our DFT code projects the states on free atoms' orbitals, made orthogonal by Löwdin's method, and our own script averages over energy, so counts and shares are approximate.", "A shell's centre is the mean energy of the middle 80% of its filled states, over all its element's atoms, and its marks are the means around their 10% and 90% points. Its count includes its share of the bonds, so a formally empty shell has one too.", "Energies are from the Fermi level, and states are counted down to −12 eV, or −17 for Zr 4d, Ga 4s and Ga 4p. A shell may have gaps between its marks, so its centre is a mean and needn't be a level. Weight in a distant band can pull a mark far out, and the centre too.", "Densities of states are of both spins, and are converged to about 5%, except beside narrow peaks and in dips. Those at the Fermi level are averaged over about 0.1 eV, so beside a steep edge they take in its tail.", "The rest of the states lies in shells that aren't named, such as most elements' outer s, or in no orbital, as between the atoms. Most metals' empty p shells aren't projected on, so their neighbours' counts and shares take in part of that weight."], "values": {"filled_shells": {"Zr 4d": {"electrons_per_atom": 3.0, "centre_eV": -1.38, "lower_mark_eV": -4.0, "upper_mark_eV": -0.2}, "Cu 3d": {"electrons_per_atom": 9.5, "centre_eV": -3.91, "lower_mark_eV": -4.1, "upper_mark_eV": -3.3}, "Ga 4s": {"electrons_per_atom": 1.2, "centre_eV": -6.38, "lower_mark_eV": -7.5, "upper_mark_eV": -3.4}, "Ga 4p": {"electrons_per_atom": 2.4, "centre_eV": -1.98, "lower_mark_eV": -4.0, "upper_mark_eV": -0.5}}, "states_at_the_fermi_level_per_eV_per_atom": 1.01, "mean_states_per_eV_per_atom_in_ranges_from_the_fermi_level": {"−1.5 to 0 eV": 1.13, "−0.3 to 0 eV": 1.3, "0 to 0.3 eV": 0.92, "0 to 1.5 eV": 0.81}, "shares_at_the_fermi_level_percent": {"Zr 4d": 77, "Ga 4p": 8, "Cu 3d": 2, "the rest": 13}, "states_at_the_fermi_level_per_eV_per_atom_of_its_element": {"Zr 4d": 1.16, "Cu 3d": 0.14, "Ga 4s": 0.02, "Ga 4p": 0.37}}, "structure": {"cell": {"a": 7.798, "c": 3.453}, "sites": [["Zr", "3f", 0.4035, 0, 0], ["Zr", "3g", 0.7393, 0, 0.5], ["Cu", "1a", 0, 0, 0], ["Ga", "2d", "1/3", "2/3", 0.5]], "relaxed_in": "r²SCAN", "starting_structure": "a calculated one from the Alexandria database"}, "ground_state": {"method": "r²SCAN", "program": "our DFT code", "energy_above_hull_meV_per_atom": 39, "magnetic_order": "none"}, "notes_on_the_results": {"notes": ["Within 1.5 eV of the Fermi level the density of states, per eV and atom and averaged over about 0.1 eV, is highest (1.46) at −0.60 eV. It stays above half of that from −1.13 to +0.47 eV. Within 1.5 eV of the Fermi level it is lowest (0.45) at +0.85 eV."]}, "run_times": {"this_property": ["Our DFT code, r²SCAN single point with density of states (9 atoms, 360 k-points, 1,900-point k-mesh for the density of states): 25 s on 16 vCPUs (AMD EPYC)."]}}